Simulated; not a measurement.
{"formula": "Ag3VO4", "space_group": "C2/c", "property": "the band gap in LAK, TASK, mTASK or HLE17, semilocal stand-ins for a hybrid", "method": {"name": "a meta-GGA made for gaps, starting from the crystal as relaxed in r²SCAN", "program": "VASP 6.6.1", "settings": {"functional": "HLE17"}, "run_in": "HLE17", "in_general": "Each meta-GGA is self-consistent on the ground state's structure and magnetic order, without spin–orbit coupling. Against measured gaps, our mean signed errors for s–p semiconductors and for insulators over 4.5 eV were: TASK +0.1 and −0.5 eV, mTASK +0.4 and +0.5, LAK −0.2 and −2.4, HLE17 −0.3 and −1.7, and r²SCAN −0.6 and −2.5. All were low for oxides with empty d shells, and TASK averaged −0.7 in oxides and fluorides. VASP gives the levels, and our own scripts find the band edges. Any check in GPAW calls Libxc through a wrapper of our own for LAK and HLE17, and makes some of its PAW files afresh.", "caveats": ["HLE17's authors scaled its exchange and correlation empirically, partly to match semiconductors' measured band gaps, and this crystal may have been among those used."]}, "structure": {"cell": {"a": 10.083, "b": 4.986, "c": 10.202, "beta": 115.64}, "sites": [["Ag", "4a", 0, 0, 0], ["Ag", "8f", 0.2378, 0.4528, 0.0945], ["V", "4e", 0, 0.5358, 0.25], ["O", "8f", 0.0931, 0.3329, 0.3979], ["O", "8f", 0.1207, 0.2653, 0.7127]], "relaxed_in": "r²SCAN", "starting_structure": "a measured one from the Crystallography Open Database"}, "values": {"band_gap_in_HLE17_in_eV": 1.73, "excess_of_the_least_direct_gap_over_the_band_gap_in_HLE17_in_eV": 0.2}, "notes_on_the_results": {"notes": ["Band gap in HLE17, by VASP, on the structure that r²SCAN gave: 1.73 eV, indirect, from a point near k = (0, 0.6, 0) to Γ. The least direct gap is 1.93 eV, at a point near k = (0, 0.52, 0). Here k is in the reciprocal axes of the conventional cell.", "Band gap in r²SCAN itself, by our DFT code in the ground state: 1.16 eV, indirect, from a point near k = (0, 0.59, 0) to a point near k = (0, 0.13, 0)."]}, "run_times": {"this_calculation": ["VASP, HLE17 ground state and band-edge search (16 atoms, 50 k-points): 16 min on 16 vCPUs (AMD EPYC)."]}}